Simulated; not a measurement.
{"material": "NiAl(110) on PtSi(011) (MnP structure)", "family": "metal films on ceramics with which they would react", "design": {"metal": "NiAl(110)", "substrate": "PtSi(011)"}, "interface": "NiAl(110) on PtSi(011) (MnP structure)", "metal_structure": "caesium chloride", "model": "A clean film on a clean face, at 0 K. It is strained to a common cell with at least six of its atoms to a layer, and never to a smaller one or a multiple of that, even where the two lattices match, so it usually meets the face at many different sites. The work of adhesion is the work to part them, or twice the metal's surface energy if that is less. The contact angle follows from it by the Young–Dupré equation.", "method": "r²SCAN+rVV10 with PAW at 450 eV, in the DFT code. The learned potential PET-MAD searched for the face's reconstruction and the film's placing, and DFT relaxed the lowest that it found, with the ceramic's lower half held and the film's outer layers rigid. There is no dipole correction. Each material's crystal and surface energy, and an insulator's band edges, were calculated once beforehand, and aren't among this design's timed runs.", "check_against_measurements": {"summary": "This method failed its check. On 45 pairs that would react, changes in the work of adhesion were 1.3 J/m² from those of liquid drops, mostly read at second hand, where 0.45 was allowed and predicting none gives 0.94. Under half of the large changes had the right sign. The drops' works were divided by 0.78, for temperature. A real drop lies on the products of its reaction, while this film lies on the unreacted crystal. The angle was not scored, and the height and any barrier are unchecked.", "properties": {}}, "warnings": ["The film is perfectly ordered, and none of its elements is let gather at a face. Its contact angle is only formal."], "work_of_adhesion_J_per_m2": 2.39, "work_to_part_J_per_m2": 2.39, "work_to_part_before_sides_relax_J_per_m2": 2.79, "work_to_part_by_PET_MAD_J_per_m2": 1.85, "given_back_as_sides_relax_J_per_m2": {"film": 0.18, "ceramic": 0.21}, "contact_angle_degrees": 79, "metal_surface_energy_J_per_m2": 2.0, "ceramic_surface_energy_mean_of_both_faces_J_per_m2": 1.5, "first_layer_above_highest_ceramic_atom_angstrom": 1.86, "first_layer_to_nearest_ceramic_atom": {"Al–Si": {"least_angstrom": 2.33, "mean_angstrom": 2.65, "film_atoms": 10, "film_atoms_near_the_least": 7, "near_means_within_angstrom": 0.35}, "Al–Pt": {"least_angstrom": 2.66, "mean_angstrom": 2.9, "film_atoms": 10, "film_atoms_near_the_least": 9, "near_means_within_angstrom": 0.35}, "Ni–Si": {"least_angstrom": 2.15, "mean_angstrom": 2.67, "film_atoms": 10, "film_atoms_near_the_least": 5, "near_means_within_angstrom": 0.35}, "Ni–Pt": {"least_angstrom": 2.77, "mean_angstrom": 3.07, "film_atoms": 10, "film_atoms_near_the_least": 6, "near_means_within_angstrom": 0.35}}, "in_the_top_angstrom_of_a_cell_of_the_bare_face": "2 Si and 2 Pt", "area_angstrom2": 116.6, "film_principal_strains": [0.0305, -0.0196], "angle_as_laid_between_film_shortest_in_plane_bond_and_face_shortest_repeat_degrees": 56.1, "k_mesh": [5, 2, 1], "crystals": ["PtSi is indexed in Pnma, with a = 5.602 Å, b = 3.598 Å, c = 5.934 Å, as DFT relaxed it. It started from the Crystallography Open Database's entry 2106969, which PET-MAD relaxed first.", "NiAl is indexed in Pm-3m, with a = 2.857 Å, as DFT relaxed it. It started from the Crystallography Open Database's entry 9008802, which PET-MAD relaxed first."], "structure_relaxed_by_PET_MAD": {"cell_angstrom": [[5.602, 0.0, 0.0], [0.0, 20.82, 0.0], [0.0, 0.0, 26.935]], "elements": ["Si", "Si", "Si", "Si", "Si", "Si", "Pt", "Pt", "Pt", "Pt", "Pt", "Pt", "Pt", "Pt", "Pt", "Pt", "Pt", "Pt", "Si", "Si", "Si", "Si", "Si", "Si", "Si", "Si", "Si", "Si", "Si", "Si", "Pt", "Pt", "Pt", "Pt", "Pt", "Pt", "Pt", "Pt", "Pt", "Pt", "Pt", "Pt", "Si", "Si", "Si", "Si", "Si", "Si", "Si", "Si", "Si", "Si", "Si", "Si", "Pt", "Pt", "Pt", "Pt", "Pt", "Pt", "Pt", "Pt", "Pt", "Pt", "Pt", "Pt", "Si", "Si", "Si", "Si", "Si", "Si", "Al", "Al", "Al", "Al", "Al", "Al", "Al", "Al", "Al", "Al", "Ni", "Ni", "Ni", "Ni", "Ni", "Ni", "Ni", "Ni", "Ni", "Ni", "Al", "Al", "Al", "Al", "Al", "Al", "Al", "Al", "Al", "Al", "Ni", "Ni", "Ni", "Ni", "Ni", "Ni", "Ni", "Ni", "Ni", "Ni", "Al", "Al", "Al", "Al", "Al", "Al", "Al", "Al", "Al", "Al", "Ni", "Ni", "Ni", "Ni", "Ni", "Ni", "Ni", "Ni", "Ni", "Ni", "Al", "Al", "Al", "Al", "Al", "Al", "Al", "Al", "Al", "Al", "Ni", "Ni", "Ni", "Ni", "Ni", "Ni", "Ni", "Ni", "Ni", "Ni"], "positions_angstrom": [[1.821, 2.981, 5.501], [1.821, 9.921, 5.501], [1.821, 16.861, 5.501], [0.982, 6.449, 5.5], [0.982, 13.389, 5.5], [0.982, 20.329, 5.5], [2.788, 5.042, 6.463], [2.788, 11.982, 6.463], [2.788, 18.921, 6.463], [0.016, 1.569, 6.464], [0.016, 8.509, 6.464], [0.016, 15.449, 6.464], [0.04, 4.416, 6.581], [0.04, 11.356, 6.581], [0.04, 18.296, 6.581], [2.764, 0.948, 6.579], [2.764, 7.888, 6.579], [2.764, 14.827, 6.579], [3.812, 2.991, 7.358], [3.812, 9.931, 7.358], [3.812, 16.871, 7.358], [4.593, 6.46, 7.358], [4.593, 13.4, 7.358], [4.593, 20.34, 7.358], [1.74, 4.65, 8.529], [1.74, 11.59, 8.529], [1.74, 18.53, 8.529], [1.061, 1.18, 8.53], [1.061, 8.12, 8.53], [1.061, 15.06, 8.53], [2.769, 6.689, 9.333], [2.769, 13.629, 9.333], [2.769, 20.568, 9.333], [0.032, 3.218, 9.333], [0.032, 10.158, 9.333], [0.032, 17.098, 9.333], [5.559, 6.089, 9.543], [5.582, 13.07, 9.644], [5.559, 19.975, 9.592], [2.831, 2.635, 9.641], [2.828, 9.597, 9.66], [2.843, 16.537, 9.64], [3.78, 4.705, 10.485], [3.87, 11.639, 10.448], [3.8, 18.583, 10.551], [4.586, 1.215, 10.431], [4.587, 8.141, 10.392], [4.605, 15.124, 10.516], [1.836, 6.506, 11.674], [1.803, 13.339, 11.631], [1.819, 20.318, 11.64], [0.994, 2.949, 11.585], [1.012, 9.853, 11.627], [1.044, 16.832, 11.613], [2.725, 1.607, 12.634], [2.66, 8.458, 13.066], [2.867, 15.422, 12.391], [5.552, 5.038, 12.246], [5.591, 11.949, 12.546], [5.582, 18.912, 12.374], [5.579, 0.915, 12.565], [5.54, 7.84, 12.539], [5.667, 14.798, 12.715], [2.697, 4.396, 12.71], [2.784, 11.245, 12.528], [2.777, 18.252, 12.84], [3.806, 6.374, 13.405], [3.766, 13.371, 13.442], [3.754, 20.389, 13.369], [4.611, 3.05, 13.312], [4.667, 9.852, 13.458], [4.756, 16.949, 13.488], [5.25, 27.927, 15.383], [5.304, 23.729, 15.548], [5.256, 19.582, 15.339], [5.209, 15.345, 15.412], [5.213, 32.206, 15.388], [7.976, 28.013, 15.37], [8.028, 23.741, 15.146], [7.992, 19.504, 15.356], [7.986, 15.399, 15.143], [7.989, 32.126, 15.237], [6.502, 30.03, 15.267], [6.663, 25.825, 15.354], [6.652, 21.651, 15.372], [6.529, 17.498, 15.27], [6.576, 13.369, 15.398], [3.811, 30.097, 15.455], [3.795, 25.884, 15.288], [3.806, 21.615, 15.286], [3.778, 17.442, 15.432], [3.733, 13.361, 15.592], [5.21, 30.027, 17.393], [5.21, 25.847, 17.357], [5.21, 21.657, 17.367], [5.205, 17.494, 17.383], [5.215, 13.36, 17.446], [7.968, 30.028, 17.377], [8.014, 25.851, 17.359], [8.021, 21.656, 17.361], [7.968, 17.501, 17.381], [7.942, 13.357, 17.448], [6.609, 27.92, 17.39], [6.664, 23.748, 17.416], [6.606, 19.59, 17.38], [6.614, 15.444, 17.371], [6.608, 32.093, 17.366], [3.798, 27.971, 17.394], [3.776, 23.753, 17.354], [3.806, 19.543, 17.386], [3.764, 15.423, 17.361], [3.772, 32.11, 17.372], [5.2, 27.932, 19.415], [5.2, 23.768, 19.415], [5.2, 19.604, 19.415], [5.2, 15.44, 19.415], [5.2, 32.096, 19.415], [8.001, 27.932, 19.415], [8.001, 23.768, 19.415], [8.001, 19.604, 19.415], [8.001, 15.44, 19.415], [8.001, 32.096, 19.415], [6.601, 30.014, 19.415], [6.601, 25.85, 19.415], [6.601, 21.686, 19.415], [6.601, 17.522, 19.415], [6.601, 13.358, 19.415], [3.8, 30.014, 19.415], [3.8, 25.85, 19.415], [3.8, 21.686, 19.415], [3.8, 17.522, 19.415], [3.8, 13.358, 19.415], [5.2, 30.014, 21.435], [5.2, 25.85, 21.435], [5.2, 21.686, 21.435], [5.2, 17.522, 21.435], [5.2, 13.358, 21.435], [8.001, 30.014, 21.435], [8.001, 25.85, 21.435], [8.001, 21.686, 21.435], [8.001, 17.522, 21.435], [8.001, 13.358, 21.435], [6.601, 27.932, 21.435], [6.601, 23.768, 21.435], [6.601, 19.604, 21.435], [6.601, 15.44, 21.435], [6.601, 32.096, 21.435], [3.8, 27.932, 21.435], [3.8, 23.768, 21.435], [3.8, 19.604, 21.435], [3.8, 15.44, 21.435], [3.8, 32.096, 21.435]]}, "structure_relaxed_by_DFT": {"cell_angstrom": [[5.602, 0.0, 0.0], [0.0, 20.82, 0.0], [0.0, 0.0, 26.935]], "elements": ["Si", "Si", "Si", "Si", "Si", "Si", "Pt", "Pt", "Pt", "Pt", "Pt", "Pt", "Pt", "Pt", "Pt", "Pt", "Pt", "Pt", "Si", "Si", "Si", "Si", "Si", "Si", "Si", "Si", "Si", "Si", "Si", "Si", "Pt", "Pt", "Pt", "Pt", "Pt", "Pt", "Pt", "Pt", "Pt", "Pt", "Pt", "Pt", "Si", "Si", "Si", "Si", "Si", "Si", "Si", "Si", "Si", "Si", "Si", "Si", "Pt", "Pt", "Pt", "Pt", "Pt", "Pt", "Pt", "Pt", "Pt", "Pt", "Pt", "Pt", "Si", "Si", "Si", "Si", "Si", "Si", "Al", "Al", "Al", "Al", "Al", "Al", "Al", "Al", "Al", "Al", "Ni", "Ni", "Ni", "Ni", "Ni", "Ni", "Ni", "Ni", "Ni", "Ni", "Al", "Al", "Al", "Al", "Al", "Al", "Al", "Al", "Al", "Al", "Ni", "Ni", "Ni", "Ni", "Ni", "Ni", "Ni", "Ni", "Ni", "Ni", "Al", "Al", "Al", "Al", "Al", "Al", "Al", "Al", "Al", "Al", "Ni", "Ni", "Ni", "Ni", "Ni", "Ni", "Ni", "Ni", "Ni", "Ni", "Al", "Al", "Al", "Al", "Al", "Al", "Al", "Al", "Al", "Al", "Ni", "Ni", "Ni", "Ni", "Ni", "Ni", "Ni", "Ni", "Ni", "Ni"], "positions_angstrom": [[1.821, 2.981, 5.501], [1.821, 9.921, 5.501], [1.821, 16.861, 5.501], [0.982, 6.449, 5.5], [0.982, 13.389, 5.5], [0.982, 20.329, 5.5], [2.788, 5.042, 6.463], [2.788, 11.982, 6.463], [2.788, 18.921, 6.463], [0.016, 1.569, 6.464], [0.016, 8.509, 6.464], [0.016, 15.449, 6.464], [0.04, 4.416, 6.581], [0.04, 11.356, 6.581], [0.04, 18.296, 6.581], [2.764, 0.948, 6.579], [2.764, 7.888, 6.579], [2.764, 14.827, 6.579], [3.812, 2.991, 7.358], [3.812, 9.931, 7.358], [3.812, 16.871, 7.358], [4.593, 6.46, 7.358], [4.593, 13.4, 7.358], [4.593, 20.34, 7.358], [1.74, 4.65, 8.529], [1.74, 11.59, 8.529], [1.74, 18.53, 8.529], [1.061, 1.18, 8.53], [1.061, 8.12, 8.53], [1.061, 15.06, 8.53], [2.769, 6.689, 9.333], [2.769, 13.629, 9.333], [2.769, 20.568, 9.333], [0.032, 3.218, 9.333], [0.032, 10.158, 9.333], [0.032, 17.098, 9.333], [5.553, 6.096, 9.532], [5.579, 13.071, 9.639], [5.556, 19.989, 9.596], [2.841, 2.647, 9.617], [2.839, 9.595, 9.626], [2.848, 16.539, 9.632], [3.797, 4.704, 10.49], [3.874, 11.634, 10.451], [3.829, 18.577, 10.534], [4.57, 1.218, 10.441], [4.591, 8.142, 10.379], [4.595, 15.12, 10.5], [1.823, 6.529, 11.648], [1.816, 13.363, 11.612], [1.794, 20.34, 11.609], [0.976, 2.982, 11.576], [1.018, 9.869, 11.613], [1.036, 16.864, 11.602], [2.736, 1.616, 12.547], [2.647, 8.491, 13.028], [2.854, 15.445, 12.404], [5.55, 5.068, 12.272], [5.6, 11.96, 12.522], [5.575, 18.954, 12.419], [5.578, 0.96, 12.586], [5.528, 7.858, 12.526], [5.669, 14.811, 12.662], [2.683, 4.416, 12.68], [2.781, 11.276, 12.533], [2.774, 18.266, 12.751], [3.781, 6.398, 13.385], [3.792, 13.394, 13.419], [3.732, 20.404, 13.342], [4.587, 3.087, 13.302], [4.668, 9.873, 13.431], [4.743, 16.946, 13.453], [5.241, 27.912, 15.347], [5.283, 23.723, 15.522], [5.246, 19.586, 15.293], [5.192, 15.343, 15.354], [5.203, 32.202, 15.352], [7.975, 28.021, 15.334], [8.031, 23.735, 15.136], [7.992, 19.503, 15.313], [7.973, 15.39, 15.114], [7.978, 32.119, 15.227], [6.473, 30.021, 15.185], [6.658, 25.816, 15.284], [6.643, 21.656, 15.324], [6.506, 17.508, 15.213], [6.552, 13.361, 15.35], [3.809, 30.104, 15.418], [3.775, 25.877, 15.24], [3.794, 21.615, 15.248], [3.76, 17.432, 15.385], [3.719, 13.35, 15.562], [5.21, 30.025, 17.334], [5.202, 25.838, 17.295], [5.201, 21.655, 17.312], [5.198, 17.49, 17.322], [5.208, 13.362, 17.39], [7.957, 30.027, 17.316], [8.012, 25.85, 17.295], [8.021, 21.646, 17.303], [7.959, 17.499, 17.321], [7.93, 13.359, 17.397], [6.605, 27.907, 17.329], [6.672, 23.739, 17.356], [6.602, 19.595, 17.315], [6.61, 15.444, 17.297], [6.604, 32.096, 17.307], [3.796, 27.982, 17.332], [3.763, 23.747, 17.315], [3.807, 19.524, 17.321], [3.756, 15.422, 17.296], [3.768, 32.113, 17.318], [5.196, 27.93, 19.352], [5.196, 23.766, 19.352], [5.196, 19.602, 19.352], [5.196, 15.438, 19.352], [5.196, 32.094, 19.352], [7.997, 27.93, 19.352], [7.997, 23.766, 19.352], [7.997, 19.602, 19.352], [7.997, 15.438, 19.352], [7.997, 32.094, 19.352], [6.597, 30.012, 19.352], [6.597, 25.848, 19.352], [6.597, 21.684, 19.352], [6.597, 17.52, 19.352], [6.597, 13.356, 19.352], [3.796, 30.012, 19.352], [3.796, 25.848, 19.352], [3.796, 21.684, 19.352], [3.796, 17.52, 19.352], [3.796, 13.356, 19.352], [5.196, 30.012, 21.372], [5.196, 25.848, 21.372], [5.196, 21.684, 21.372], [5.196, 17.52, 21.372], [5.196, 13.356, 21.372], [7.997, 30.012, 21.372], [7.997, 25.848, 21.372], [7.997, 21.684, 21.372], [7.997, 17.52, 21.372], [7.997, 13.356, 21.372], [6.597, 27.93, 21.372], [6.597, 23.766, 21.372], [6.597, 19.602, 21.372], [6.597, 15.438, 21.372], [6.597, 32.094, 21.372], [3.796, 27.93, 21.372], [3.796, 23.766, 21.372], [3.796, 19.602, 21.372], [3.796, 15.438, 21.372], [3.796, 32.094, 21.372]]}, "notes_on_the_results": {"warnings": ["By PET-MAD's energies of known phases, these two would react, by 0.11 eV an atom. This is their contact before any new phase has grown."]}, "run_times": ["search of a film's placings with PET-MAD (152 atoms): 147 s on 16 vCPUs (AMD EPYC).", "r²SCAN+rVV10 relaxation of a slab, 5 runs (72 to 152 atoms): 110 to 591 s each on 16 vCPUs (AMD EPYC, Intel Xeon)."]}